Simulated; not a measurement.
{"formula": "SrTiO3", "space_group": "Pm-3m", "property": "the elastic constants, and the bulk, shear and Young's moduli, in HSE06+D3", "method": {"name": "small strains in HSE06, starting from the crystal as relaxed in HSE06+D3", "program": "dft", "run_in": "HSE06+D3", "as_run": ["The DFT code strained the relaxed crystal in HSE06+D3. Its stresses are corrected for a coarse k-mesh by runs of r²SCAN+rVV10."], "in_general": "The crystal is relaxed in HSE06, with D3 dispersion if its ground state is in HSE06+D3 or has layers, chains or molecules, and strained slightly along each independent direction, in its magnetic order. Each cell's atoms are relaxed on a coarse k-mesh, and r²SCAN's change of stress on a fine one corrects for that, except in magnetic, correlated or nearly gapless insulators. The moduli are Hill's means at 0 K. The DFT code relaxes the crystal and each strained cell's atoms, and gives the stresses. Our own scripts combine them and fit the constants."}, "notes": ["The DFT code strained the relaxed crystal in HSE06+D3. Its stresses are corrected for a coarse k-mesh by runs of r²SCAN+rVV10."], "structure": {"cell": {"a": 3.861}, "sites": [["Sr", "1a", 0, 0, 0], ["Ti", "1b", 0.5, 0.5, 0.5], ["O", "3c", 0, 0.5, 0.5]], "relaxed_in": "HSE06+D3", "starting_structure": "a measured one from the Crystallography Open Database"}, "values": {"bulk_modulus_in_HSE06+D3_in_GPa": 205, "shear_modulus_in_HSE06+D3_in_GPa": 134, "Young's_modulus_in_HSE06+D3_in_GPa": 329}, "notes_on_the_results": {"notes": ["Elastic constants in GPa (atoms relaxed under strains of about 1%): C₁₁ = 388, C₁₂ = 114, C₄₄ = 131.", "A polycrystal, by Hill's mean: bulk modulus 205 GPa, shear modulus 134 GPa, Young's modulus 329 GPa, Poisson's ratio 0.23.", "Held at the hybrid's lattice and not its own, and with its atoms relaxed, r²SCAN+rVV10 gives a bulk modulus of 218 GPa and a shear modulus of 135 GPa."]}, "run_times": {"this_calculation": ["r²SCAN+rVV10 relaxation in a fixed cell for the elastic constants, 3 runs (5 atoms, 500 k-points, 1 step): 4 to 9 s each on 4 vCPUs (Intel Xeon), summing to 22 s.", "HSE06+D3 relaxation in a fixed cell for the elastic constants, 2 runs (5 atoms, 5×5×5 k-mesh, 1 step): 7 to 20 s each on 16 vCPUs (Intel Xeon).", "r²SCAN+rVV10 single point for the elastic constants, 4 runs (5 atoms): from 3 s (5×5×5 k-mesh) to 6 s (500 k-points) on 4 vCPUs (Intel Xeon), summing to 20 s.", "Together these used 10 vCPU-minutes."]}}